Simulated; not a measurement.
{"formula": "RbCaF3", "space_group": "Pm-3m", "property": "formation and cohesive energy", "units": {"formation energy": "eV per atom", "cohesive energy": "eV per atom"}, "notes": ["The measured volume is a single paper's, mostly at room temperature, and other papers' can differ from it by 1 or 2%.", "These energies are for 0 K, without zero-point motion, and without spin–orbit coupling unless their method names it.", "The starting structure is a measured one from the Crystallography Open Database, with 5 atoms in the primitive cell.", "A method without structure_from relaxed the crystal itself. Its time sums all of its runs on this crystal, with any search of magnetic orders. A method with structure_from starts from that ground state, whose runs its time leaves out, and so does one with relaxed_again_from, which then relaxes the crystal by its own method. Runs on elements and free atoms, which many crystals share, are mostly left out too. Machines differ, so like runs' times can differ severalfold. K-points are counted before symmetry."], "calculated": {"the local density approximation": [{"method": "LDA", "program": "our DFT code", "notes": ["Its PAW files were made for PBE, and in tests two programs' LDA formation energies typically differed by 0.01 eV per atom, and by 0.02 in oxides."], "values": {"formation energy": -3.674}, "volume_above_measured_percent": -6.4, "vCPU_hours": 0.018, "longest_run": "Our DFT code, LDA relaxation (5 atoms, 108 k-points, 4 steps): 4 s on 4 vCPUs (Intel Xeon)"}], "GGAs": [{"method": "BLYP", "program": "our DFT code", "values": {"formation energy": -3.588}, "volume_above_measured_percent": 7.2, "vCPU_hours": 0.019, "longest_run": "Our DFT code, BLYP relaxation (5 atoms, 5×5×5 k-mesh, 5 steps): 4 s on 4 vCPUs (Intel Xeon)"}, {"method": "PBE", "program": "our DFT code", "values": {"formation energy": -3.447}, "volume_above_measured_percent": 4.7, "vCPU_hours": 0.02, "longest_run": "Our DFT code, PBE relaxation (5 atoms, 5×5×5 k-mesh, 4 steps): 5 s on 4 vCPUs (Intel Xeon)"}, {"method": "PBEsol", "program": "our DFT code", "values": {"formation energy": -3.458}, "volume_above_measured_percent": -0.6, "vCPU_hours": 0.018, "longest_run": "Our DFT code, PBEsol relaxation (5 atoms, 5×5×5 k-mesh, 4 steps): 4 s on 4 vCPUs (Intel Xeon)"}, {"method": "revPBE", "program": "our DFT code", "values": {"formation energy": -3.345}, "volume_above_measured_percent": 10.1, "vCPU_hours": 0.018, "longest_run": "Our DFT code, revPBE relaxation (5 atoms, 5×5×5 k-mesh, 5 steps): 4 s on 4 vCPUs (Intel Xeon)"}, {"method": "RPBE", "program": "our DFT code", "values": {"formation energy": -3.354}, "volume_above_measured_percent": 11.6, "vCPU_hours": 0.019, "longest_run": "Our DFT code, RPBE single point (5 atoms, 5×5×5 k-mesh, spin-polarised): 4 s on 4 vCPUs (Intel Xeon)"}], "GGAs with dispersion forces": [{"method": "BEEF-vdW", "program": "VASP 6.6.1", "values": {"formation energy": -3.632}, "volume_above_measured_percent": 8.1}, {"method": "optB86b-vdW", "program": "VASP 6.6.1", "values": {"formation energy": -3.625}, "volume_above_measured_percent": 0.7}, {"method": "optB88-vdW", "program": "VASP 6.6.1", "values": {"formation energy": -3.706}, "volume_above_measured_percent": 0.8}, {"method": "PBE+D3", "program": "our DFT code", "values": {"formation energy": -3.52}, "volume_above_measured_percent": 2.2, "vCPU_hours": 0.019, "longest_run": "Our DFT code, PBE+D3 relaxation (5 atoms, 5×5×5 k-mesh, 4 steps): 4 s on 4 vCPUs (Intel Xeon)"}, {"method": "rev-vdW-DF2", "program": "VASP 6.6.1", "values": {"formation energy": -3.602}, "volume_above_measured_percent": 1.1}, {"method": "revPBE+D3", "program": "our DFT code", "values": {"formation energy": -3.477}, "volume_above_measured_percent": 5.0, "vCPU_hours": 0.019, "longest_run": "Our DFT code, revPBE+D3 relaxation (5 atoms, 5×5×5 k-mesh, 4 steps): 4 s on 4 vCPUs (Intel Xeon)"}, {"method": "rVV10", "program": "VASP 6.6.1", "values": {"formation energy": -3.625}, "volume_above_measured_percent": 1.4}, {"method": "vdW-DF-cx", "program": "VASP 6.6.1", "values": {"formation energy": -3.556}, "volume_above_measured_percent": 1.0}, {"method": "vdW-DF2", "program": "VASP 6.6.1", "values": {"formation energy": -3.791}, "volume_above_measured_percent": 5.5}, {"method": "vdW-DF3-opt2", "program": "VASP 6.6.1", "values": {"formation energy": -3.629}, "volume_above_measured_percent": 0.0}], "meta-GGAs": [{"method": "LAK", "program": "VASP 6.6.1", "values": {"formation energy": -3.806}, "volume_above_measured_percent": -0.2}, {"method": "MS2", "program": "VASP 6.6.1", "values": {"formation energy": -3.434}, "volume_above_measured_percent": 0.9}, {"method": "revTPSS", "program": "VASP 6.6.1", "notes": ["In our tests this functional took one or more elements, which it isn't run on, to energies that seem too low by over 0.1 eV per atom. A compound could do the same."], "values": {"formation energy": -3.417}, "volume_above_measured_percent": 2.7}, {"method": "r²SCAN", "program": "our DFT code", "values": {"formation energy": -3.72, "cohesive energy": 4.81}, "volume_above_measured_percent": 0.3, "vCPU_hours": 0.027, "longest_run": "Our DFT code, r²SCAN single point (5 atoms, 5×5×5 k-mesh, spin-polarised): 5 s on 4 vCPUs (AMD EPYC)"}, {"method": "r²SCAN", "program": "VASP 6.6.1", "values": {"formation energy": -3.732, "cohesive energy": 4.8}, "volume_above_measured_percent": 0.1}, {"method": "r²SCAN+D3", "program": "our DFT code", "values": {"formation energy": -3.759}, "volume_above_measured_percent": -0.9, "vCPU_hours": 0.02, "longest_run": "Our DFT code, r²SCAN+D3 relaxation (5 atoms, 5×5×5 k-mesh, 4 steps): 4 s on 4 vCPUs (Intel Xeon)"}, {"method": "r²SCAN+D4", "program": "our DFT code", "values": {"formation energy": -3.737}, "volume_above_measured_percent": -0.2, "vCPU_hours": 0.022, "longest_run": "Our DFT code, r²SCAN+D4 single point (5 atoms, 5×5×5 k-mesh, spin-polarised): 5 s on 4 vCPUs (Intel Xeon)"}, {"method": "r²SCAN+rVV10", "program": "our DFT code", "values": {"formation energy": -3.76, "cohesive energy": 4.9}, "volume_above_measured_percent": -1.3, "vCPU_hours": 0.021, "longest_run": "Our DFT code, r²SCAN+rVV10 relaxation (5 atoms, 5×5×5 k-mesh, 4 steps): 5 s on 4 vCPUs (Intel Xeon)"}], "hybrid functionals": [{"method": "B3LYP", "program": "our DFT code", "values": {"formation energy": -3.735}, "volume_above_measured_percent": 4.2, "vCPU_hours": 0.089, "longest_run": "Our DFT code, B3LYP relaxation (5 atoms, 32 k-points, 5 steps): 8 s on 16 vCPUs (Intel Xeon)"}, {"method": "HSE06", "program": "our DFT code", "values": {"formation energy": -3.569}, "volume_above_measured_percent": 2.4, "vCPU_hours": 0.084, "longest_run": "Our DFT code, HSE06 relaxation (5 atoms, 32 k-points, 5 steps): 7 s on 16 vCPUs (Intel Xeon)"}, {"method": "HSE06+D3", "program": "our DFT code", "values": {"formation energy": -3.665}, "volume_above_measured_percent": -1.3, "vCPU_hours": 0.067, "longest_run": "Our DFT code, r²SCAN+rVV10 relaxation (5 atoms, 5×5×5 k-mesh, 4 steps): 5 s on 4 vCPUs (Intel Xeon)"}, {"method": "HSEsol", "program": "our DFT code", "values": {"formation energy": -3.595}, "volume_above_measured_percent": -1.6, "vCPU_hours": 0.081, "longest_run": "Our DFT code, HSEsol relaxation (5 atoms, 32 k-points, 4 steps): 7 s on 16 vCPUs (AMD EPYC)"}, {"method": "PBE0", "program": "our DFT code", "values": {"formation energy": -3.586}, "volume_above_measured_percent": 2.1, "vCPU_hours": 0.13, "longest_run": "Our DFT code, PBE0 single point (5 atoms, 54 k-points): 12 s on 16 vCPUs (Intel Xeon)"}, {"method": "r²SCAN0", "program": "our DFT code", "values": {"formation energy": -3.782}, "volume_above_measured_percent": -0.7, "vCPU_hours": 0.12, "longest_run": "Our DFT code, r²SCAN0 relaxation (5 atoms, 32 k-points, 4 steps): 16 s on 16 vCPUs (Intel Xeon)"}, {"method": "r²SCANh", "program": "our DFT code", "values": {"formation energy": -3.746}, "volume_above_measured_percent": -0.1, "vCPU_hours": 0.092, "longest_run": "Our DFT code, r²SCANh relaxation (5 atoms, 32 k-points, 4 steps): 9 s on 16 vCPUs (AMD EPYC)"}]}, "without_a_value": [{"methods": ["SCAN in VASP"], "why": "Our set-up doesn't run it."}, {"methods": ["AM05 in VASP"], "why": "It ran, and gave no value of this that we count. Its report says: Elemental F couldn't be calculated in AM05, so there is no formation energy."}, {"methods": ["OFR2 in VASP"], "why": "Our set-up doesn't run it."}]}